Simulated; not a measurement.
{"formula": "LaBiO2Br2", "space_group": "P4mm", "property": "refractive index and optical absorption", "method": {"name": "r²SCAN+rVV10 by independent particles, moved to HSE06's gap, without excitons, local fields, phonons or spin–orbit coupling", "program": "dft", "known_error": "In our tests on 54 crystals with direct gaps over 1.2 eV, it missed the refractive index measured below the gap by 3% on average, while Abbe numbers were about a quarter too high, and absorption near the edge was often only half the measured."}, "notes": ["If p, d or f levels of Bi form a band edge, spin–orbit coupling mixes them, which can shrink the spread between polarisations. r²SCAN+rVV10 misplaces the f levels of La, so the transitions from or to them are unreliable.", "The onsets share the error of HSE06's gap. In our tests on 56 compounds of Tl, Pb or Bi, HSE06 without spin–orbit coupling missed the measured gap by 0.5 eV on average, and was usually too wide.", "The remaining notes are on the crystal's structure and ground state.", "Without spin–orbit coupling, a wide gap in r²SCAN+rVV10 of an oxide of Bi is typically within about 10% of the measured edge of absorption.", "With spin–orbit coupling a gap in r²SCAN+rVV10 is usually too narrow, so it needn't be nearer the real one than the gap without."], "caution": "Some of these results are doubtful; see the notes after them.", "values": {"refractive_index_at_long_wavelengths": 2.29, "electronic_permittivity": 5.23, "refractive_index_at_589_nm": 2.38, "refractive_index_at_589_nm_by_polarisation": {"across c": 2.42, "along c": 2.29}, "birefringence_at_long_wavelengths": 0.115, "birefringence_at_589_nm": 0.129, "abbe_number": 19, "onset_of_direct_absorption_at_1_per_μm_eV": 3.5, "onset_above_band_gap_eV": 0.49, "onset_of_direct_absorption_at_10_per_μm_eV": 4.52, "direct_absorption_at_589_nm_per_μm": 0, "efficiency_of_an_ideal_solar_cell_0.5_μm_thick_by_direct_absorption_percent": 1.2}, "structure": {"cell": {"a": 4.038, "c": 7.691}, "sites": [["La", "1a", 0, 0, 0], ["Bi", "1b", 0.5, 0.5, 0.3176], ["O", "2c", 0.5, 0, 0.168], ["Br", "1a", 0, 0, 0.5275], ["Br", "1b", 0.5, 0.5, 0.8157]], "relaxed_in": "r²SCAN+rVV10", "starting_structure": "a calculated one from the Open Quantum Materials Database"}, "ground_state": {"method": "r²SCAN+rVV10", "program": "dft", "energy_above_hull_meV_per_atom": 25, "magnetic_order": "none"}, "notes_on_the_results": {"notes": ["Every transition is moved up by 0.58 eV, which makes the least direct gap 3.41 eV, as in HSE06. The band gap in HSE06 is 3.01 eV, and without phonons nothing is absorbed between the two.", "The transition across r²SCAN+rVV10's least direct gap, at Z, is allowed: its Kane energy 2|p|²/m is 2.08 eV, as a mean over polarisations (0.00 across c and 6.2 along c). Another strong transition lies only 0.10 eV higher, and isn't counted.", "Some polarisation reaches 1 per μm at 3.43 eV, and at 3.53 eV all of them do, a spread of 0.10 eV. By axis, it is first reached at 3.53 eV across c and 3.43 eV along c.", "Up to 10 eV, the mean ε₂, smoothed by 0.1 eV, has a peak of 9.8 at 6.4 eV.", "Sunlight (AM1.5G) offers 1.8 mA/cm² above the band gap of 3.01 eV, of which a film 500 nm thick on a mirror, with no reflection at its front, absorbs 0.5 by direct transitions. With only the radiative loss of a perfect absorber with that gap, a film's efficiency would be 1.2%. With so indirect a gap a real film also absorbs with a phonon's help, as silicon does, and could be far more efficient.", "Spin–orbit coupling, which is left out, narrows the least direct gap by 0.47 eV, and may move the onsets by as much. A solar cell's efficiency could be far from this one.", "The remaining notes are on the crystal's structure and ground state.", "The crystal's strongest bonds, judged by their lengths, formed layers before its relaxation, and now form a three-dimensional network.", "The crystal lies 25 meV per atom above another structure of this formula, one from our own calculations in space group P2_1/m."]}, "run_times": {"this_property": ["HSE06 single point (6 atoms, 64 k-points): 7 s on 16 vCPUs (Intel Xeon).", "r²SCAN+rVV10 single point with independent-particle optics (6 atoms, 128 k-points, 63 bands, k·p interpolation between the k-points): 40 s on 4 vCPUs (Intel Xeon).", "r²SCAN+rVV10 single point with independent-particle optics (6 atoms, 128 k-points, 1 k-point for the optics, 24 empty bands): 18 s on 4 vCPUs (Intel Xeon).", "Together these used 5.7 vCPU-minutes."]}}